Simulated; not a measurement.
{"step": "IrF* + H* → Ir* + HF*", "face": "Ir(100)", "about": "Part of a network of reactions for the thermal atomic layer deposition of Ir on itself. The slab was cut from the crystal at rev-vdW-DF2's lattice (a = 3.859 Å), and is 7.7 Å thick, with its lowest 60% of atoms held. In rev-vdW-DF2 its surface energy is 22% above that of the lowest face that was tried, (111). In rev-vdW-DF2's tests of this slab with Cl, CO and an adatom, a finer k-mesh than the energies' moved an energy of adsorption by up to 0.009 eV (0.5%), a wider cell (where the site was the same) by 0.02 eV (0.9%), and more held layers by 0.06 eV (3.3%), where the percentages are of those energies' mean size. This face is as it was cut. A real clean Ir(100) takes on a denser, nearly hexagonal top layer, which many adsorbates undo, and which wasn't calculated.", "method": "Plane-wave PAW DFT in our DFT code. rev-vdW-DF2 made the structures and vibrations, from starts that learned potentials proposed, and r²SCAN+rVV10, optB88-vdW and RPBE are single points on those structures. optB88-vdW is close kin to rev-vdW-DF2, so their agreement shows little, and RPBE has no dispersion, so it binds large fragments too weakly. A star marks what is adsorbed. Each fragment is alone in its cell on a clean face, where a film that grows is crowded and rough. Energies are electronic, with no zero-point energy unless they say so. The slab is Ir80, with its lowest 48 atoms held, in a cell of 1.19 nm² by 27.5 Å, with a dipole correction. Its k-mesh is 2×2 shifted for structures and 3×3 shifted for energies, which are extrapolated from a Gaussian smearing of 0.2 eV. Each energy had a search for lower electronic states. rev-vdW-DF2's also tested for a magnet, and the other methods have spin only where it found one. Wavenumbers are with the slab held still, so by the reduced mass the stretch of a bond to one of its atoms is too low, by up to about half where that atom is much the lighter. Reactants and products are each at their lowest found, and apart, from runs that aren't among those timed here. Atoms count as bonded within 1.22 times the sum of their covalent radii plus 0.1 Å, and hollows of different stacking aren't told apart.", "search": "The learned potential PET-MAD began 18 scans and 40 guesses with the bonds half made, and refined the lowest, which it also tried at 24 other places. Another learned potential climbed from 32 copies of the lowest tops. DFT tried 1 of the lowest paths, and a lower one may exist. Moves between sites and conformers are taken to be faster than the step. One calculator jumped between all these structures, which is the likely cause of any warning on its trajectory's energy.", "known_errors": ["Against 15 barriers of small molecules on Ru, Rh, Ir and NiAl, derived from measurements (three are those of functionals that match molecular beams, one of them RPBE), the mean absolute error was 0.41 eV (46% of the mean size) in rev-vdW-DF2, 0.50 (55%) in r²SCAN+rVV10, 0.35 (39%) in optB88-vdW and 0.16 (18%) in RPBE. On average rev-vdW-DF2 put the 7 from the gas 0.56 eV (77%) too low, the 5 splittings on the surface 0.29 eV (31%) too low and the 3 recombinations 0.28 eV (22%) too high. In rev-vdW-DF2, 29 differences between them of over 0.2 eV (0.87 on average) were 58% off, and 86% had the right sign. So rev-vdW-DF2 missed our pass mark (0.2 eV and 25%, with differences under 50% off and 85% right in sign). RPBE met it. Trends between faces are barely tested. No measured case had a halogen, a precursor or a large ligand, or was on Mo or a silicide.", "In all 26 whole reactions that were checked against tabulated enthalpies (of metal halides, carbonyls and RuO₄), all four methods put the way from the gaseous precursor to the film too far uphill, by a mean 1.6 to 1.9 eV a molecule (47% to 57% of the mean size). Their spread doesn't show this error, and how it's shared among the steps is unknown.", "A random 162 steps were searched again on PET-MAD alone, about three times as hard and from another seed. In rev-vdW-DF2 its top was over 0.1 eV lower (about 14% of a typical barrier) in 24, and that much higher in 11. Only 10 of the lower ones were converged saddles that lead to the products, and those were at most 0.5 eV lower.", "As a test of the program alone, VASP made r²SCAN+rVV10 single points on the same structures for 1099 steps of smaller fragments without spin. Its barriers differed from our DFT code's by a mean 0.004 eV (0.6% of their mean size), and by at most 0.03."], "outcome": "The top is a saddle that was converged on DFT's forces, with a negative curvature along its mode. DFT relaxations from its two sides gave the structures before and after it. Those could stop at 0.05 eV/Å, so either may be a shelf and no true minimum. It's the highest point of a path of several stages, not all of which DFT followed.", "top_above_the_reactants_eV": {"rev-vdW-DF2": 1.44, "r²SCAN+rVV10": 1.57, "optB88-vdW": 1.44, "RPBE": 1.5, "range": "0.13 eV, 9% of their mean size (0.13 eV without RPBE)"}, "reaction_energy_eV": {"rev-vdW-DF2": 1.49, "r²SCAN+rVV10": 1.7, "optB88-vdW": 1.44, "RPBE": 1.36, "range": "0.34 eV, 23% of their mean size (0.26 eV without RPBE)", "signs": "agree"}, "rates": {"about": "By transition-state theory, at kT/h over the highest in free energy of the top and the two sides, with no tunnelling, diffusion or count of equivalent paths. Where two fragments meet, a constant is per site, and is to be multiplied by both coverages. The adsorbate's atoms vibrate harmonically on a rigid slab, with imaginary modes and those under 50 cm⁻¹ raised to that, which understates the entropy of what is loosely bound.", "°C": [200, 300, 400], "forward": {"rev-vdW-DF2_zero_point_change_to_the_top_eV": -0.06, "rev-vdW-DF2_prefactor_over_the_top_at_300_°C_per_s": "9.8e+12", "log10_rate_constant_per_s": {"rev-vdW-DF2": [-1.7, 0.9, 2.7], "r²SCAN+rVV10": [-3.3, -0.3, 1.8], "optB88-vdW": [-1.7, 0.9, 2.8], "RPBE": [-2.4, 0.4, 2.3], "range": [1.6, 1.2, 1.0], "range_without_RPBE": [1.6, 1.2, 1.0]}}, "backward": {"rev-vdW-DF2_zero_point_change_to_the_top_eV": -0.1, "rev-vdW-DF2_prefactor_over_the_top_at_300_°C_per_s": "5.1e+10", "log10_rate_constant_per_s": {"rev-vdW-DF2": [12.3, 12.0, 11.8], "r²SCAN+rVV10": [13.0, 12.7, 12.3], "optB88-vdW": [11.8, 11.6, 11.4], "RPBE": [10.4, 10.4, 10.4], "range": [2.6, 2.3, 1.9], "range_without_RPBE": [1.2, 1.1, 0.9]}}}, "in_rev-vdW-DF2": {"apart": {"IrF*": "Ir to 4 Ir", "H*": "H to 2 Ir", "Ir*": "Ir to 4 Ir", "HF*": "no bond to the slab"}, "along_the_path": {"before": {"eV_against_the_top_on_the_structures_mesh": -1.39, "parting_Ir1–F2_Å": 1.86, "forming_F2–H3_Å": 4.0, "bonded": "Ir to 4 Ir; H to 2 Ir"}, "top": {"eV_against_the_top_on_the_structures_mesh": 0.0, "parting_Ir1–F2_Å": 2.12, "forming_F2–H3_Å": 1.25, "bonded": "Ir to 4 Ir; H to 1 Ir"}, "after": {"eV_against_the_top_on_the_structures_mesh": -0.21, "parting_Ir1–F2_Å": 2.4, "forming_F2–H3_Å": 0.97, "bonded": "Ir to 4 Ir"}}, "at_the_top": {"bonds_to_the_slab_Å": {"Ir1–Ir(s)": [2.54, 2.54, 2.54, 2.57], "H3–Ir(s)": [1.85]}, "own_bonds_Å": {"Ir1–F2": 2.12, "F2–H3": 1.25}, "bader_charge_e": -0.02, "bader_charges_e": {"Ir1": 0.21, "F2": -0.6, "H3": 0.37}, "work_function_eV": {"clean": 5.81, "with_it": 5.83}, "d_band_centre_of_the_bonded_atoms_when_clean_eV": -2.02, "largest_move_of_a_slab_atom_Å": 0.13, "wavenumbers_cm-1": "995i 50 86 99 153 230 454 669 1060", "structure_Å": "Ir1 0.00 0.00 1.69; F2 1.17 -1.17 3.02; H3 1.58 -1.58 1.92; Ir(s) -1.40 -1.36 0.06; Ir(s) -1.39 1.39 0.09; Ir(s) 1.42 -1.42 0.09; Ir(s) 1.35 1.40 0.06"}}, "notes": ["In rev-vdW-DF2, r²SCAN+rVV10 the top lies below the reactants or the products, so the barrier is only the rise to the higher of those."], "run_times": ["a search for a fragment's poses with the learned potential PET-MAD (82 atoms): 209 s on 16 vCPUs (Intel Xeon).", "a search for a step's saddles with the learned potential PET-MAD (83 atoms): 1,148 s on 16 vCPUs (Intel Xeon).", "rev-vdW-DF2 search for a saddle and its ends in our DFT code, with the learned potential PET-MAD choosing the steps (83 atoms): 1,235 s on 16 vCPUs (AMD EPYC).", "rev-vdW-DF2 relaxation of a slab in our DFT code (80 atoms): 58 s on 16 vCPUs (Intel Xeon).", "rev-vdW-DF2 single point on a slab in our DFT code, with a search for lower electronic states, 3 runs (80 to 83 atoms): 70 to 650 s each on 16 vCPUs (AMD EPYC, Intel Xeon).", "r²SCAN+rVV10 single point on a slab in our DFT code, with a search for lower electronic states, 2 runs (80 to 83 atoms): 205 to 261 s each on 16 vCPUs (AMD EPYC).", "optB88-vdW single point on a slab in our DFT code, with a search for lower electronic states, 2 runs (80 to 83 atoms): 65 to 100 s each on 16 vCPUs (AMD EPYC).", "RPBE single point on a slab in our DFT code, with a search for lower electronic states, 2 runs (80 to 83 atoms): 49 to 75 s each on 16 vCPUs (AMD EPYC).", "searches for saddles and their ends with a learned potential, and not DFT (83 atoms): 20 s on one shared H100.", "rev-vdW-DF2 force constants of an adsorbate by finite differences in our DFT code (83 atoms): 532 s on 16 vCPUs (Intel Xeon)."]}